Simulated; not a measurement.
{"formula": "Na2Fe(SO4)F3", "space_group": "P2_1/m", "property": "electronic permittivity and Born charges", "method": {"name": "HSE06 perturbation theory, with the ions held, on the structure from r²SCAN+U (U = 2.5 eV on Fe), in its magnetic order", "program": "dft", "known_error": "In our tests of HSE06 on 15 magnetic insulators, beside four in which it gave no value or didn't finish, the electronic permittivity was typically 6% from the measured one, and no crystal's mean error was much over 10%, except in two compounds of Eu, whose values were 20 and 51% too high."}, "notes": ["The indices and the reflectance, at normal incidence, hold well below the gap and above the vibrations, and the polarisability is by Clausius and Mossotti's relation. A single permittivity is a mean over directions, and the single index and the reflectance follow from the mean electronic permittivity. The principal indices are listed lowest first, and the birefringence is their spread.", "Tensors have x along a and y in the plane of a and b, and a Born tensor is that of the atom at its site's listed position, with a row for each direction of the field. An element's sites are numbered in the structure's order.", "The structure's stability wasn't tested in HSE06.", "The remaining notes are on the crystal's structure and ground state.", "In our tests on oxides, the gap in r²SCAN with a U missed measured ones by 0.5 eV on average, and was about as often too wide as too narrow.", "r²SCAN+U can choose the wrong magnetic order, or give one to a crystal that really has none."], "structure": {"cell": {"a": 5.665, "b": 7.385, "c": 6.907, "beta": 110.18}, "sites": [["Na", "2a", 0, 0, 0], ["Na", "2e", 0.0632, 0.25, 0.5921], ["Fe", "2d", 0.5, 0, 0.5], ["S", "2e", 0.5362, 0.25, 0.1191], ["O", "2e", 0.2745, 0.25, 0.9772], ["O", "2e", 0.7225, 0.25, 0.0181], ["O", "4f", 0.4204, 0.5858, 0.7442], ["F", "2e", 0.4556, 0.25, 0.5764], ["F", "4f", 0.147, 0.5063, 0.3496]], "relaxed_in": "r²SCAN+U (U = 2.5 eV on Fe)", "starting_structure": "a calculated one from the Materials Project"}, "values": {"electronic_permittivity": 2.4, "refractive_index": 1.55, "principal_refractive_indices": [1.504, 1.564, 1.583], "birefringence": 0.08, "reflectance_below_the_gap": 0.047, "electronic_polarisability_Å3_per_formula_unit": 10.3, "electronic_permittivity_tensor": [[2.31, 0, -0.1], [0, 2.44, 0], [-0.1, 0, 2.46]], "born_charges_e": [{"site": "Na1", "mean": 1.16, "tensor": [[1.28, -0.08, 0.12], [0.01, 1.06, 0.03], [0.02, 0.27, 1.13]]}, {"site": "Na2", "mean": 1.15, "tensor": [[1.26, 0, 0.03], [0, 1.11, 0], [0.06, 0, 1.09]]}, {"site": "Fe", "mean": 3.49, "tensor": [[3.13, 0.1, -0.14], [0.39, 3.82, -0.72], [-0.33, -0.27, 3.53]]}, {"site": "S", "mean": 3.75, "tensor": [[3.1, 0, -0.46], [0, 4.14, 0], [0.07, 0, 4.0]]}, {"site": "O1", "mean": -1.38, "tensor": [[-1.48, 0, -0.38], [0, -1.05, 0], [-0.72, 0, -1.61]]}, {"site": "O2", "mean": -1.39, "tensor": [[-1.82, 0, 0.48], [0, -1.07, 0], [0.61, 0, -1.27]]}, {"site": "O3", "mean": -1.68, "tensor": [[-0.99, 0.25, 0.45], [0.33, -2.05, -1.12], [0.41, -0.86, -2.01]]}, {"site": "F1", "mean": -1.22, "tensor": [[-0.68, 0, 0.12], [0, -2.22, 0], [0.14, 0, -0.74]]}, {"site": "F2", "mean": -1.1, "tensor": [[-1.41, 0.04, -0.34], [0.06, -0.84, -0.04], [-0.34, 0.06, -1.05]]}]}, "ground_state": {"method": "r²SCAN+U", "program": "dft", "energy_above_hull_meV_per_atom": 3, "magnetic_order": "antiferromagnetic"}, "run_times": {"this_property": ["HSE06 single point (22 atoms, 20 k-points, spin-polarised): 27 s on 16 vCPUs (AMD EPYC).", "HSE06 DFPT permittivity and Born charges with their ground state (22 atoms, 20 k-points, further k-points of its own for the field's response, spin-polarised): 5.5 min on 32 vCPUs (Intel Xeon).", "Together these used 3.1 vCPU-hours."]}}